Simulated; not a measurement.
{"formula": "Ba2IrO4", "space_group": "I4_1/acd", "property": "magnetic moments under pressure", "method": {"name": "r²SCAN, from cells of slightly less and more volume with the shape and atoms relaxed, at 0 K", "program": "dft", "known_error": "In our tests of r²SCAN on three strongly magnetic metals, the net moment's fall with pressure was within 12% of the measured one in two of them, but three times too small in YFe₂, and in 29 crystals whose d ln m/d ln V was 1 or more, another meta-GGA found no magnetic order in half, and typically differed by a factor of two in the rest."}, "notes": ["The values leave out spin–orbit coupling.", "The remaining notes are on the crystal's structure and ground state.", "Without a U, r²SCAN can turn an insulating oxide or halide with moments into a metal.", "The magnetic orders were compared without spin–orbit coupling, which is strong on Ir, and can change which is lowest.", "r²SCAN can give a metal moments that are too large, or that the real one lacks, and can choose the wrong order."], "caution": "Some of these results are doubtful; see the notes after them.", "values": {"log_moment_slope_with_log_volume": null, "hydrostatic_bulk_modulus_GPa": 117}, "structure": {"origin_choice": 2, "cell": {"a": 5.668, "c": 26.893}, "sites": [["Ba", "16d", 0, 0.25, 0.052], ["Ir", "8a", 0, 0.25, 0.375], ["O", "16d", 0, 0.25, 0.2983], ["O", "16f", 0.226, 0.476, 0.125]], "relaxed_in": "r²SCAN", "starting_structure": "a guess, made by putting other elements into another crystal's structure, and relaxing or resizing it with learned potentials"}, "ground_state": {"method": "r²SCAN", "program": "dft", "energy_above_hull_meV_per_atom": 12, "magnetic_order": "ferromagnetic", "kind_of_order_is_decided_in_this_method": false}, "notes_on_the_results": {"notes": ["With 2% less and more volume (steps of 0.02 in ln V), and the shape and atoms relaxed, in the same magnetic order, the pressure changes by +2.53 and −2.16 GPa, which is a bulk modulus of 117 GPa. Each 1% of volume changes a by 0.25% and c by 0.50%.", "The integral of the spin density's size, which is 0.15 μB per atom, changes by −1.52% when squeezed and by +0.13% when stretched. Those make no single slope, as where the spin state changes. The squeezed side alone gives a d ln m/d ln V of 0.76 and the stretched side 0.06, and neither counts as a result.", "The remaining notes are on the crystal's structure and ground state.", "The magnetic order is undecided, since the lowest states are too close to rank with confidence.", "Spin–orbit coupling takes the ground state's largest spin moment from 0.46 to 0.29 μB."]}, "run_times": {"this_property": ["r²SCAN relaxation in a fixed cell, 7 runs (28 atoms, 243 k-points, spin-polarised): from 49 s (4 steps) to 68 s (5 steps) on 16 vCPUs (AMD EPYC), summing to 6.8 min."]}}